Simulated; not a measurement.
{"formula": "Na2PdO2", "space_group": "Immm", "property": "point defect", "of": {"defect": "F on O's site"}, "method": {"name": "HSE06 supercell at one k-point, with the atoms held where r²SCAN left them after a search in PBEsol, and corrected for its size", "program": "VASP 6.6.1, with our DFT code for the band gap and the permittivities, and pydefect 0.10.1 for the correction"}, "notes": ["Charges from +1 to −1 were calculated, in a supercell of 60 atoms whose images lie 9.5 Å apart. There, at one mean-value k-point, away from Γ, VASP relaxed twelve defect structures with PBEsol, and then, with r²SCAN, the best at each charge that the defect held. A relaxation stops, often at its first step in the second functional, once it is predicted to gain under 4 meV more in the first or 8 meV in the second, and that gain is counted. One that runs out of steps may have up to 50 meV left. The size correction (after Kumagai and Oba) uses a static permittivity of 5.4 to 10.6 by axis.", "Only the nearest neighbours are listed, so longer bonds may be left out.", "In such a compound of Pd, HSE06's gap may be too wide as well as too narrow, and the levels' depths err with it.", "The remaining notes are on the crystal's structure and ground state.", "In our tests on compounds of Rh, Ir, Pd, Pt or Au with oxygen or a halogen, the gap in r²SCAN was typically 30 to 50% narrower than HSE06's, which may itself be too wide."], "values": {"host_band_gap_eV": 3.11, "stable_charges": [1, 0, -1], "transition_levels": [{"charges": "+1/0", "above_valence_band_eV": 1.66, "below_conduction_band_eV": 1.45}, {"charges": "0/-1", "above_valence_band_eV": 2.31, "below_conduction_band_eV": 0.8}]}, "structure": {"cell": {"a": 3.071, "b": 4.549, "c": 9.63}, "sites": [["Na", "4i", 0, 0, 0.3201], ["Pd", "2a", 0, 0, 0], ["O", "4j", 0.5, 0, 0.14]], "relaxed_in": "r²SCAN", "starting_structure": "a calculated one, made by putting other elements into a structure from the Materials Project or the Crystallography Open Database and relaxing it with the learned potential PET-OMat"}, "ground_state": {"method": "r²SCAN", "program": "our DFT code", "energy_above_hull_meV_per_atom": 0, "magnetic_order": "none"}, "notes_on_the_results": {"notes": ["VASP then ran HSE06 on three of the defect's structures and on the perfect cell, with the atoms held. Those are the states that were stable in r²SCAN or might become so, and the hybrid hasn't tested any other charge. The valence-band top is the perfect cell's highest level, moved by r²SCAN's step from its k-point to the true top, and the gap of 3.1 eV is HSE06's by our DFT code.", "As the Fermi level rises through the gap, the defect's charge goes from +1 to 0, then −1. (+1/0) lies 1.66 eV above the valence-band top and 1.45 eV below the conduction-band bottom. (0/−1) lies 2.31 eV above the valence-band top and 0.80 eV below the conduction-band bottom.", "Counting from the valence-band top, the study from r²SCAN's energies, in the same gap, has (+1/0) at 1.44 eV; (0/−1) at 2.13 eV.", "At a charge of +1, it has 2 Pd at 2.18 Å and 4 Na at 2.34 Å, where O had 2 Pd at 2.04 Å and 4 Na at 2.31 Å. At a charge of 0, with one unpaired electron and 54% of the atoms' spin on one Pd, it has 4 Na at 2.17 to 2.26 Å and 2 Pd at 2.33 to 2.42 Å, where O had 2 Pd at 2.04 Å and 4 Na at 2.31 Å, and lies 0.4 Å off the site. At a charge of −1, it has 4 Na at 2.03 to 2.17 Å, where O had 2 Pd at 2.04 Å and 4 Na at 2.31 Å (of which 2 Pd are now 2.86 Å away), and lies 1.0 Å off the site."], "on_the_method": {"known_error": "Twenty donors' levels were 0.13 eV from measured ones on average, but the eight deeper than 0.1 eV were 0.3 off and the worst 1.2."}}, "run_times": {"this_property": ["Our DFT code, r²SCAN single point (5 atoms, 135 k-points): 7 s on 4 vCPUs (Intel Xeon).", "Our DFT code, HSE06 single point with band energies (5 atoms, 135 k-points, bands at 7 k-points): 34 s on 16 vCPUs (Intel Xeon).", "Our DFT code, r²SCAN single point with band energies (5 atoms, 384 k-points, bands at 4 k-points): 8 s on 4 vCPUs (Intel Xeon).", "Our DFT code, r²SCAN DFPT Γ-point phonons, permittivity and Born charges with their ground state (5 atoms, 240 k-points, further k-points of its own for the field's response): 12 s on 16 vCPUs (Intel Xeon).", "pydefect, finite-size charge corrections, 13 runs: 1 to 3 s each on 4 vCPUs, summing to 26 s.", "Its runs, timed or not, include those on the perfect crystal, and the semilocal search for the defect's structures."]}}